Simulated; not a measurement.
{"formula": "C7H5KOS", "space_group": "C2/c", "property": "Seebeck coefficient against doping and temperature", "of": {"carriers": "holes"}, "method": {"name": "Boltzmann equation at a constant relaxation time, on HSE06's bands with spin–orbit coupling, as our own script fitted them to its levels and r²SCAN's", "program": "The DFT code and BoltzTraP2 26.3.1", "known_error": "In our only tests with gaps over 1 eV in r²SCAN, on three oxides and TiCoSb, whose gaps reach 2.2 eV, it fell short of all 14 measured coefficients, typically by a third."}, "notes": ["BoltzTraP2 interpolated the bands from 58 k-points that symmetry leaves distinct, and misses further points near the edges by about 2 meV.", "Each mass is that of one parabolic band with as many holes and the same conductivity or Seebeck coefficient.", "While one sign of carrier conducts, the coefficient depends on how the relaxation time changes with energy, and not on its length. The second set of values has scattering in proportion to the density of states, which in doped crystals missed measurements by more, nearly always falling short, and sometimes had the wrong sign.", "Doping only moves the Fermi level in the static crystal's bands, which is crude at 10²¹ per cm³. Phonon drag and polarons are left out, and whether the crystal can be so doped or so heated isn't calculated.", "The remaining notes are on the crystal's structure and ground state.", "The gap in r²SCAN+rVV10 is typically 20 to 30% too narrow, by our tests."], "caution": "Some of these results are doubtful; see the notes after them.", "structure": {"cell": {"a": 30.821, "b": 4.013, "c": 11.699, "beta": 98.32}, "sites": [["K", "8f", 0.0409, 0.1399, 0.1361], ["H", "8f", 0.1144, 0.4316, 0.7409], ["H", "8f", 0.1514, 0.0906, 0.5675], ["H", "8f", 0.1844, 0.4027, 0.1803], ["H", "8f", 0.2228, 0.0669, 1.0094], ["H", "8f", 0.2395, 0.087, 0.3149], ["C", "8f", 0.0861, 0.4291, 0.4501], ["C", "8f", 0.1281, 0.3371, 0.4079], ["C", "8f", 0.1377, 0.4236, 0.2989], ["C", "8f", 0.1592, 0.1586, 0.4831], ["C", "8f", 0.1775, 0.3322, 0.2654], ["C", "8f", 0.199, 0.0702, 0.45], ["C", "8f", 0.2083, 0.1563, 0.3409], ["O", "8f", 0.0819, 0.3536, 0.551], ["S", "8f", 0.0451, 0.3681, 0.8594]], "relaxed_in": "r²SCAN+rVV10", "starting_structure": "a measured one from the Crystallography Open Database"}, "values": {"net_doping_per_cm3": [1e+18, 1e+19, 1e+20, 1e+21], "seebeck_coefficient_microvolt_per_K": {"300 K": [781, 583, 384, 185], "600 K": [818, 620, 421, 219], "900 K": [831, 632, 434, 231]}, "seebeck_coefficient_with_scattering_by_density_of_states_microvolt_per_K": {"300 K": [807, 609, 410, 210], "600 K": [835, 637, 438, 234], "900 K": [846, 648, 449, 246]}, "seebeck_coefficient_by_axis_microvolt_per_K": {"best conducting": {"300 K": [764, 566, 367, 162], "600 K": [785, 587, 388, 183], "900 K": [796, 598, 399, 194]}, "second": {"300 K": [846, 648, 451, 261], "600 K": [876, 677, 478, 273], "900 K": [871, 673, 474, 269]}, "third": {"300 K": [728, 529, 331, 138], "600 K": [796, 598, 400, 206], "900 K": [860, 663, 465, 274]}}, "conductivity_over_relaxation_time_1e18_per_ohm_m_s": {"300 K": [0.0014, 0.014, 0.14, 1.3], "600 K": [0.0013, 0.013, 0.13, 1.3], "900 K": [0.0011, 0.011, 0.11, 1.1]}, "conductivity_over_relaxation_time_by_axis_1e18_per_ohm_m_s": {"best conducting": {"300 K": [0.0033, 0.033, 0.32, 3.0], "600 K": [0.0024, 0.024, 0.24, 2.2], "900 K": [0.0019, 0.018, 0.18, 1.7]}, "second": {"300 K": [0.00087, 0.0087, 0.088, 0.95], "600 K": [0.0014, 0.014, 0.14, 1.5], "900 K": [0.0016, 0.016, 0.16, 1.6]}, "third": {"300 K": [3.2e-05, 0.00032, 0.0031, 0.024], "600 K": [2.1e-05, 0.00021, 0.0021, 0.019], "900 K": [1.9e-05, 0.00019, 0.0019, 0.018]}}, "fermi_level_below_the_valence_band_top_eV": {"300 K": [-0.19, -0.13, -0.07, 0.0], "600 K": [-0.41, -0.29, -0.17, -0.04], "900 K": [-0.64, -0.46, -0.28, -0.09]}, "conductivity_mass_in_electron_masses": {"300 K": [20, 20, 20, 21], "600 K": [22, 22, 22, 22], "900 K": [25, 25, 25, 25]}, "seebeck_mass_in_electron_masses": {"300 K": [9.3, 9.3, 9.2, 8.4], "600 K": [6.2, 6.2, 6.1, 5.6], "900 K": [4.5, 4.5, 4.5, 4.2]}, "highest_power_factor_over_relaxation_time_1e10_W_per_m_K2_s": {"300 K": 4.6, "600 K": 6.0, "900 K": 5.9}, "doping_at_that_power_factor_per_cm3": {"300 K": 1e+21, "600 K": 1e+21, "900 K": 1e+21}, "seebeck_coefficient_at_that_power_factor_microvolt_per_K": {"300 K": 185, "600 K": 219, "900 K": 231}, "gap_of_these_bands_eV": 3.49}, "ground_state": {"method": "r²SCAN+rVV10", "program": "dft", "energy_above_hull_meV_per_atom": 159, "magnetic_order": "none"}, "notes_on_the_results": {"notes": ["The holes are so heavy that they may hop rather than move in bands, which the calculation assumes.", "The bands are r²SCAN's, corrected by a fit to HSE06's own levels at 48 k-points. Near the edges the fit misses a point that is left out of it by about 9 meV, on average.", "The bands have a gap of 3.49 eV, against a gap of 2.62 eV in r²SCAN with spin–orbit coupling.", "Within 0.3 eV of their top, the valence bands have maxima at the zone-boundary point k = (0.5, 0.5, 0) (one valley), at the zone-boundary point k = (1, 0, −0.5) (one valley, 0.02 eV lower), at the zone-boundary point k = (0.5, 0.5, −0.5) (one valley, 0.05 eV lower), at the zone-boundary point k = (1, 0, −0.5) (one valley, shared by 2 bands, 0.08 eV lower) and further off at other points. Here k is in the reciprocal axes of the conventional cell. Near the valence band's top the fit misses one of HSE06's own levels by 40 meV, so a valley there may be only the fit's, and the holes' masses and coefficients may be well off. Valleys with a barrier of under 15 meV between them count as one.", "The values without an axis are for grains of all orientations side by side. In so low a symmetry the axes are the conductivity's principal ones, which are found anew at each doping and temperature. It can conduct under 5% as well along the third as it does at best, so the coefficient there is of little use.", "The highest power factor is sought among the dopings of 10¹⁷ to 10²¹ per cm³ that give the coefficient the carriers' own sign, and leave the Fermi level within 0.5 eV of the gap. At 300, 600 and 900 K it is still rising at one of those limits.", "The remaining notes are on the crystal's structure and ground state.", "Its volume ends 5% smaller than in the measured structure from which it began. The calculation leaves out thermal and zero-point expansion."]}, "run_times": {"this_property": ["r²SCAN single point, 2 runs (60 atoms): 10 s (20 k-points) and 17 s (60 k-points) on 16 vCPUs (AMD EPYC).", "r²SCAN single point with band energies, 2 runs (60 atoms, 20 k-points): 14 s (bands at 13 k-points) and 17 s (bands at 29 k-points) on 16 vCPUs (AMD EPYC).", "r²SCAN+SOC single point with band energies, 3 runs (60 atoms, 20 k-points): from 32 s (bands at 6 k-points) to 4.8 min (bands at 70 k-points) on 16 vCPUs (Intel Xeon), summing to 7.6 min.", "Gaussian-process model of a hybrid's correction to the bands, 4 runs: 1 to 2 s each on 4 vCPUs, summing to 7 s.", "HSE06+SOC single point with band energies, 7 runs (60 atoms, 10 k-points, bands at 6 k-points, light settings): 8.8 to 20 min each on 8 vCPUs (Intel Xeon), summing to 90 min.", "BoltzTraP2, band interpolation and Boltzmann transport (60 atoms, 20 bands, 58 irreducible k-points): 3 s on 4 vCPUs (Intel Xeon).", "BoltzTraP2, band interpolation and search for valleys (60 atoms, 20 bands, 58 irreducible k-points): 2 s on 4 vCPUs (Intel Xeon).", "Together these used 14 vCPU-hours."]}}